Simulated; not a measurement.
{"formula": "CaRhGa3", "space_group": "I4mm", "property": "optical response and colour of a metal", "method": {"name": "r²SCAN", "program": "dft", "known_error": "In our tests on 21 metals, its reflectance near 633 nm missed the measured one by 4 percentage points in the median, but by 19 to 28 in copper, TiN and AuAl₂, and in an earlier test by 38 in VN."}, "notes": ["The spectrum is that of independent particles, without local fields or spin–orbit coupling. The free electrons' damping isn't calculated, but taken as 0.1 eV. The transitions between bands are smeared by 0.1 eV, and their lifetimes, which would smooth peaks and dips, are left out.", "A reflectance is a flat surface's at normal incidence, and the colour is that of its mirror reflection in daylight. They and ε are means over polarisations. The film is free-standing and has that mean ε, and the sunlight is AM1.5G. The sphere is far smaller than the wavelength, and a value for a range is a mean over photon energy.", "The lowest plasmon is taken as the first energy at which ε₁ rises through zero with an ε₂ under 2, or under 5 if that zero is sharp. The strongest peak of energy loss can lie far higher. Over 8 eV ε₁ often grazes zero, so the plasmon can be many eV wide, and another zero could have counted. Its energy hasn't been tested against measurement."], "values": {"unscreened_plasma_energy_of_free_electrons_eV": 5.74, "least_unscreened_plasma_energy_over_polarisations_eV": 5.3, "polarisation_of_plasmon_and_onset": "across c", "lowest_plasmon_eV": 14.02, "interband_onset_eV": null, "reflectance_percent": {"450 nm": 54, "550 nm": 72, "633 nm": 73, "650 nm": 73}, "permittivity_at_633_nm": {"ε1": -16, "ε2": 16}, "interband_ε2": {"0.5 eV": 51, "0.75 eV": 49, "1 eV": 42, "1.25 eV": 36, "1.5 eV": 30, "2 eV": 14, "3 eV": 7.2, "5 eV": 6.3}, "plasmonic_quality_−ε1/ε2_at_633_nm": 1.0, "colour_CIELAB": {"L*": 87, "a*": -3, "b*": 14, "C*": 15}, "sunlight_absorbed_by_an_opaque_piece_percent": 30, "daylight_through_a_10_nm_film_percent": 32, "width_of_hyperbolic_range_eV": 0.0, "absorption_of_a_small_sphere_in_water_um2_per_um3": {"400 to 700 nm": 25, "700 to 1350 nm": 3.6}, "mean_interband_ε2_from_800_to_2500_nm": 41}, "structure": {"cell": {"a": 4.227, "c": 10.659}, "sites": [["Ca", "2a", 0, 0, 0], ["Rh", "2a", 0, 0, 0.3716], ["Ga", "2a", 0, 0, 0.5985], ["Ga", "4b", 0, 0.5, 0.2523]], "relaxed_in": "r²SCAN", "starting_structure": "a calculated one from the Alexandria database"}, "ground_state": {"method": "r²SCAN", "program": "dft", "energy_above_hull_meV_per_atom": 76, "magnetic_order": "none"}, "notes_on_the_results": {"notes": ["The free electrons' plasma energy is 5.74 eV (6.0 across c and 5.3 along c). The plasmon is given for light polarised across c, where the crystal conducts best. With the transitions between bands, the lowest plasmon lies at 14.02 eV, where that polarisation's ε₁ rises through zero and ε₂, with the free electrons' part, is 0.54.", "Up to 8 eV, the mean ε₂ of the transitions between bands has a local peak of 8.8 at 3.7 eV. For light polarised across c, the ε₂ of the transitions between bands is already over 1 at 0.3 eV, the lowest energy that is looked at, so no onset is given. A clear window, in which it stays under 1 just above the plasmon, is looked for only where the plasmon lies under 5 eV.", "At 633 nm, depending on the polarisation, it reflects 72% across c and 77% along c, a contrast of 6 points by the unrounded values.", "The absorption of a small sphere of it in water has no strong, clear peak between 0.5 and 5 eV, but rises to 79 μm² per μm³ by 5 eV. The sphere's plasmon needs ε₁ near −3.5 and a small ε₂."]}, "run_times": {"this_property": ["r²SCAN single point with independent-particle optics (5 atoms, 600 k-points, 74 bands, k·p interpolation between the k-points): 36 s on 4 vCPUs (AMD EPYC)."]}}